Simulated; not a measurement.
{"formula": "Ir3Si4", "space_group": "Pnma", "property": "phonon spectrum", "method": {"name": "harmonic phonons by finite displacements in r²SCAN", "program": "The DFT code for the forces and phonopy 4.13 for the interpolation, with our own scripts for the force constants and sums", "known_error": "In our tests on crystals that r²SCAN makes metals without moments, the entropy at 298 K was typically 2% from the measured one and at worst 13% too low (13 crystals), the highest optical frequency at Γ, without any longitudinal shift, typically 4% and at worst 14% (14), and the zone's boundary wasn't tested."}, "notes": ["The force constants are from frozen waves at 10 distinct wavevectors, on a superlattice that is at least 13 Å across.", "The k-mesh stands for a supercell 38 Å across, and not the 48 or more that we aim at in a metal, to keep within our limits on one calculation's memory and time. The softest waves were calculated again with more k-points.", "The electrons are smeared by 0.15 eV, which weakens any anomaly that comes from the Fermi surface.", "The sums over the modes are given whether or not the crystal survives to each temperature, and leave out anharmonicity, thermal expansion and the electrons' part.", "The k-points can move a metal's low modes far: in our tests a denser mesh raised one by half in one metal, and made a large imaginary one real in another.", "An instability that the Fermi surface causes between the calculated wavevectors could be missed, as could a weak one to a uniform strain.", "The Debye temperature is that of a Debye spectrum with the same mean frequency, and can lie far from the usual one, which rests on the sound waves.", "The dispersion's lines are in the reciprocal axes of the conventional cell, and run from Γ up to the wave that doubles the primitive cell. A point with * is interpolated, which is least sure for the lowest branches, and can make a real mode imaginary.", "Wavevectors q are in the reciprocal axes of the conventional cell.", "The values leave out spin–orbit coupling."], "structure": {"cell": {"a": 18.9, "b": 3.7, "c": 5.809}, "sites": [["Ir", "4c", 0.0314, 0.25, 0.1964], ["Ir", "4c", 0.1763, 0.25, 0.0012], ["Ir", "4c", 0.3262, 0.25, 0.107], ["Si", "4c", 0.1436, 0.25, 0.3884], ["Si", "4c", 0.27, 0.25, 0.7175], ["Si", "4c", 0.4092, 0.25, 0.4226], ["Si", "4c", 0.4503, 0.25, 0.9738]], "relaxed_in": "r²SCAN", "starting_structure": "a calculated one from the Materials Project"}, "values": {"has_imaginary_modes": false, "highest_frequency_cm-1": 500, "optical_frequencies_at_gamma_cm-1": [41, 43, 49, 55, 58, 70, 72, 80, 82, 92, 97, 98, 98, 101, 102, 115, 116, 118, 119, 128, 131, 140, 146, 156, 162, 163, 164, 170, 175, 194, 196, 196, 198, 245, 246, 247, 248, 264, 267, 267, 267, 270, 270, 270, 290, 290, 305, 311, 311, 320, 322, 324, 333, 339, 342, 354, 355, 358, 359, 363, 367, 369, 372, 373, 387, 395, 405, 405, 408, 409, 416, 418, 431, 434, 436, 439, 441, 476, 478, 482, 485], "frequencies_at_zone_boundary_cm-1": {"q = (1/2, 0, 0)": [23, 23, 28, 28, 54, 54, 54, 54, 69, 69, 71, 71, 89, 89, 98, 98, 110, 110, 115, 115, 119, 119, 136, 136, 142, 142, 151, 151, 167, 167, 172, 172, 194, 194, 198, 198, 245, 245, 248, 248, 265, 265, 267, 267, 270, 270, 290, 290, 290, 290, 308, 308, 323, 323, 334, 334, 337, 337, 355, 355, 358, 358, 362, 362, 371, 371, 379, 379, 405, 405, 406, 406, 409, 409, 427, 427, 435, 435, 440, 440, 477, 477, 483, 483], "q = (0, 0, 1/2)": [73, 73, 76, 76, 79, 79, 86, 86, 87, 87, 90, 90, 103, 103, 110, 110, 111, 111, 112, 112, 123, 123, 139, 139, 148, 148, 149, 149, 162, 162, 162, 162, 177, 177, 183, 183, 266, 266, 266, 266, 266, 266, 270, 270, 274, 274, 293, 293, 297, 297, 314, 314, 318, 318, 334, 334, 339, 339, 349, 349, 354, 354, 358, 358, 366, 366, 375, 375, 393, 393, 400, 400, 404, 404, 435, 435, 441, 441, 444, 444, 493, 493, 494, 494], "q = (1/2, 0, 1/2)": [73, 73, 76, 76, 80, 80, 84, 84, 88, 88, 89, 89, 103, 103, 109, 109, 110, 110, 112, 112, 130, 130, 133, 133, 148, 148, 148, 148, 162, 162, 162, 162, 180, 180, 181, 181, 265, 265, 266, 266, 266, 266, 270, 270, 274, 274, 293, 293, 297, 297, 314, 314, 318, 318, 334, 334, 339, 339, 350, 350, 353, 353, 358, 358, 367, 367, 373, 373, 395, 395, 399, 399, 404, 404, 435, 435, 441, 441, 445, 445, 493, 493, 494, 494], "q = (0, 1/2, 1/2)": [80, 80, 85, 85, 88, 88, 103, 103, 104, 104, 108, 108, 113, 113, 113, 113, 120, 120, 134, 134, 138, 138, 153, 153, 156, 156, 168, 168, 172, 172, 172, 172, 183, 183, 183, 183, 249, 249, 249, 249, 269, 269, 269, 269, 272, 272, 272, 272, 298, 298, 300, 300, 320, 320, 322, 322, 331, 331, 333, 333, 356, 356, 356, 356, 378, 378, 379, 379, 390, 390, 396, 396, 445, 445, 451, 451, 456, 456, 460, 460, 500, 500, 500, 500], "q = (0, 1/2, 0)": [83, 83, 96, 96, 104, 104, 109, 109, 114, 114, 116, 116, 120, 120, 126, 126, 136, 136, 146, 146, 147, 147, 148, 148, 154, 154, 159, 159, 164, 164, 164, 164, 174, 174, 175, 175, 246, 246, 247, 247, 260, 260, 265, 265, 273, 273, 281, 281, 296, 296, 298, 298, 322, 322, 322, 322, 333, 333, 335, 335, 359, 359, 361, 361, 376, 376, 382, 382, 391, 391, 393, 393, 441, 441, 448, 448, 453, 453, 458, 458, 498, 498, 498, 498], "q = (1/2, 1/2, 1/2)": [84, 84, 84, 84, 92, 92, 92, 92, 105, 105, 105, 105, 113, 113, 113, 113, 131, 131, 131, 131, 141, 141, 141, 141, 165, 165, 165, 165, 172, 172, 172, 172, 183, 183, 183, 183, 249, 249, 249, 249, 269, 269, 269, 269, 272, 272, 272, 272, 299, 299, 299, 299, 321, 321, 321, 321, 332, 332, 332, 332, 356, 356, 356, 356, 378, 378, 378, 378, 393, 393, 393, 393, 448, 448, 448, 448, 458, 458, 458, 458, 500, 500, 500, 500], "q = (1/2, 1/2, 0)": [90, 90, 90, 90, 104, 104, 104, 104, 118, 118, 118, 118, 123, 123, 123, 123, 141, 141, 141, 141, 147, 147, 147, 147, 157, 157, 157, 157, 164, 164, 164, 164, 174, 174, 174, 174, 246, 246, 246, 246, 262, 262, 262, 262, 277, 277, 277, 277, 297, 297, 297, 297, 322, 322, 322, 322, 334, 334, 334, 334, 360, 360, 360, 360, 380, 380, 380, 380, 392, 392, 392, 392, 444, 444, 444, 444, 456, 456, 456, 456, 498, 498, 498, 498]}, "dispersion_cm-1": {"(ζ, 0, 0)": {"ζ = 0": [0, 0, 0, 41, 43, 49, 55, 58, 70, 72, 80, 82, 92, 97, 98, 98, 101, 102, 115, 116, 118, 119, 128, 131, 140, 146, 156, 162, 163, 164, 170, 175, 194, 196, 196, 198, 245, 245, 247, 248, 264, 267, 267, 267, 270, 270, 270, 289, 290, 305, 311, 311, 320, 322, 324, 333, 339, 342, 354, 355, 358, 359, 363, 367, 369, 372, 373, 387, 395, 405, 405, 408, 409, 416, 418, 431, 434, 436, 439, 441, 476, 478, 482, 485], "ζ = 1/4*": [12, 14, 27, 33, 40, 49, 57, 62, 70, 72, 76, 78, 85, 91, 98, 98, 105, 112, 115, 116, 118, 119, 128, 135, 139, 147, 151, 156, 165, 169, 169, 174, 194, 195, 197, 198, 245, 245, 247, 248, 264, 266, 267, 267, 270, 270, 277, 290, 290, 303, 306, 310, 321, 324, 328, 334, 338, 341, 354, 355, 358, 359, 362, 365, 370, 372, 375, 384, 399, 405, 405, 408, 409, 412, 423, 430, 435, 436, 439, 440, 476, 478, 482, 485], "ζ = 1/2": [23, 23, 28, 28, 54, 54, 54, 54, 69, 69, 71, 71, 89, 89, 98, 98, 110, 110, 115, 115, 119, 119, 136, 136, 142, 142, 151, 151, 167, 167, 172, 172, 194, 194, 198, 198, 245, 245, 248, 248, 265, 265, 267, 267, 270, 270, 290, 290, 290, 290, 308, 308, 323, 323, 334, 334, 337, 337, 355, 355, 358, 358, 362, 362, 371, 371, 379, 379, 405, 405, 406, 406, 409, 409, 427, 427, 435, 435, 440, 440, 477, 477, 483, 483]}, "(0, ζ, 0)": {"ζ = 0": [0, 0, 0, 41, 43, 49, 55, 58, 70, 72, 80, 82, 92, 97, 98, 98, 101, 102, 115, 116, 118, 119, 128, 131, 140, 146, 156, 162, 163, 164, 170, 175, 194, 196, 196, 198, 245, 245, 247, 248, 264, 267, 267, 267, 270, 270, 270, 289, 290, 305, 311, 311, 320, 322, 324, 333, 339, 342, 354, 355, 358, 359, 363, 367, 369, 372, 373, 387, 395, 405, 405, 408, 409, 416, 418, 431, 434, 436, 439, 441, 476, 478, 482, 485], "ζ = 1/4*": [52, 67, 75, 79, 83, 87, 89, 92, 97, 100, 102, 108, 109, 112, 112, 113, 114, 118, 126, 128, 132, 132, 134, 134, 143, 147, 154, 160, 162, 163, 169, 174, 184, 187, 187, 189, 245, 246, 248, 248, 259, 260, 268, 268, 280, 282, 284, 287, 288, 295, 298, 307, 312, 320, 332, 334, 338, 347, 353, 356, 359, 363, 368, 369, 373, 375, 375, 382, 383, 388, 397, 397, 422, 424, 438, 438, 453, 456, 458, 462, 469, 478, 484, 489], "ζ = 1/2": [83, 83, 96, 96, 104, 104, 109, 109, 114, 114, 116, 116, 120, 120, 126, 126, 136, 136, 146, 146, 147, 147, 148, 148, 154, 154, 159, 159, 164, 164, 164, 164, 174, 174, 175, 175, 246, 246, 247, 247, 260, 260, 265, 265, 273, 273, 281, 281, 296, 296, 298, 298, 322, 322, 322, 322, 333, 333, 335, 335, 359, 359, 361, 361, 376, 376, 382, 382, 391, 391, 393, 393, 441, 441, 448, 448, 453, 453, 458, 458, 498, 498, 498, 498]}, "(0, 0, ζ)": {"ζ = 0": [0, 0, 0, 41, 43, 49, 55, 58, 70, 72, 80, 82, 92, 97, 98, 98, 101, 102, 115, 116, 118, 119, 128, 131, 140, 146, 156, 162, 163, 164, 170, 175, 194, 196, 196, 198, 245, 245, 247, 248, 264, 267, 267, 267, 270, 270, 270, 289, 290, 305, 311, 311, 320, 322, 324, 333, 339, 342, 354, 355, 358, 359, 363, 367, 369, 372, 373, 387, 395, 405, 405, 408, 409, 416, 418, 431, 434, 436, 439, 441, 476, 478, 482, 485], "ζ = 1/4*": [43, 45, 57, 61, 68, 69, 72, 77, 77, 77, 91, 92, 92, 100, 102, 106, 108, 111, 115, 116, 117, 117, 127, 128, 135, 141, 153, 158, 161, 165, 172, 174, 186, 190, 190, 192, 255, 258, 260, 260, 266, 267, 267, 267, 270, 270, 284, 291, 291, 305, 308, 312, 319, 322, 324, 331, 333, 346, 348, 355, 358, 359, 360, 363, 365, 366, 376, 386, 395, 399, 400, 404, 405, 409, 434, 434, 436, 438, 440, 441, 483, 484, 490, 492], "ζ = 1/2": [73, 73, 76, 76, 79, 79, 86, 86, 87, 87, 90, 90, 103, 103, 110, 110, 111, 111, 112, 112, 123, 123, 139, 139, 148, 148, 149, 149, 162, 162, 162, 162, 177, 177, 183, 183, 266, 266, 266, 266, 266, 266, 270, 270, 274, 274, 293, 293, 297, 297, 314, 314, 318, 318, 334, 334, 339, 339, 349, 349, 354, 354, 358, 358, 366, 366, 375, 375, 393, 393, 400, 400, 404, 404, 435, 435, 441, 441, 444, 444, 493, 493, 494, 494]}}, "density_of_states": {"bin_width_cm-1": 40, "percent_of_modes": [0, 4, 16, 12, 10, 0, 12, 9, 10, 12, 4, 7, 4]}, "mean_frequency_cm-1": 257, "mean_frequency_by_element_cm-1": {"Ir": 139, "Si": 346}, "debye_temperature_of_the_mean_frequency_K": 493, "widest_gap_cm-1": 47, "branch_groups": [{"branches": 36, "range_cm-1": [0, 198], "kinetic_energy_percent": {"Ir": 94}}, {"branches": 48, "range_cm-1": [245, 500], "kinetic_energy_percent": {"Si": 96}}], "zero_point_energy_meV_per_atom": 47.8, "vibrational_free_energy_meV_per_atom": {"50 K": 48, "100 K": 45, "200 K": 33, "298 K": 11, "600 K": -96, "1000 K": -295}, "vibrational_entropy_J_per_K_mol_atoms": {"50 K": 2.0, "100 K": 7.0, "200 K": 17.3, "298 K": 25.3, "600 K": 41.4, "1000 K": 53.8}, "isochoric_heat_capacity_J_per_K_mol_atoms": {"50 K": 4.4, "100 K": 10.8, "200 K": 18.5, "298 K": 21.5, "600 K": 24.0, "1000 K": 24.6}, "isochoric_specific_heat_at_298_K_J_per_g_K": 0.219, "mean_on_site_force_constant_N_per_m": {"Ir": 267, "Si": 210}, "rms_displacement_along_one_axis_at_298_K_Å": {"Ir": 0.057, "Si": 0.064}, "rms_displacement_along_one_axis_at_0_K_Å": {"Ir": 0.027, "Si": 0.044}, "rms_displacement_by_axis_at_298_K_Å": {"Ir": {"a": 0.054, "b": 0.062, "c": 0.055}, "Si": {"a": 0.062, "b": 0.063, "c": 0.065}}}, "ground_state": {"method": "r²SCAN", "program": "dft", "energy_above_hull_meV_per_atom": 0, "magnetic_order": "none"}, "notes_on_the_results": {"notes": ["The zone's boundary is listed only where a wave doubles the cell. The softest mode there has 85% of its kinetic energy on Ir and 15% on Si, and moves the atoms mostly along b."]}, "run_times": {"this_property": ["r²SCAN single point, 115 runs: from 27 s (28 atoms, 128 k-points) to 2.3 min (56 atoms, 64 k-points) on 16 vCPUs (AMD EPYC), summing to 2.6 h.", "r²SCAN single point, 57 runs: from 38 s (28 atoms, 384 k-points) to 8.0 min (112 atoms, 32 k-points) on 16 vCPUs, summing to 3.0 h.", "phonopy, phonon spectrum and thermal properties from given force constants (28 atoms): 3 s on 4 vCPUs (AMD EPYC).", "phonopy, phonon density of states from given force constants (28 atoms): 2 s on 4 vCPUs (AMD EPYC).", "phonopy, phonon dispersion from given force constants (28 atoms): 2 s on 4 vCPUs (AMD EPYC).", "Together these used 90 vCPU-hours."]}}